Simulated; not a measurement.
{"subject": "Diffusion of one Al adatom on bare ZrN(100)", "series": ["Adatoms on bare ZrN(100), in which the adatom changes", "Al adatoms on bare faces of compounds and semiconductors, in which the substrate changes"], "substrate": "The cell has Zr₃₆N₃₆ and one adatom, in 9.71 × 9.71 Å at 90°, and is 22.4 Å high. The slab was cut from the bulk crystal, with 4 atomic layers. The lowest 2 are held at the bulk's places. Its lattice constants are r²SCAN+rVV10's. The clean slab was relaxed in each semilocal method, also from one random shake, which found nothing lower by over 0.02 eV.", "method": {"r²SCAN+rVV10": "Plane-wave PAW in the DFT code, with a cutoff of 510 eV (the middle of a smooth one), 3 × 3 k-points centred on Γ, Gaussian smearing of 0.15 eV extrapolated to zero, and a dipole correction. Sites and saddles were run without spin, unless a test of each found a lower magnetic state. Each site and saddle is converged to 0.03 eV/Å on DFT's own forces, and each saddle's DFT curvature along its path is negative or nearly zero, unless a doubt says otherwise. Forces had an SCF tolerance of 1e-6 eV an atom, which is looser than the default. Each energy had the default, and the program's search for lower electronic states.", "rev-vdW-DF2": "Converged in the same way in the same cell, with a cutoff of 510 eV. Its points began at r²SCAN+rVV10's, and it had no search of its own for other sites or paths.", "RPBE": "Converged in the same way in the same cell, with a cutoff of 510 eV. Its points began at r²SCAN+rVV10's, and it had no search of its own for other sites or paths.", "search": "The learned potential PET-MAD-S v1.6.0, corrected to this case's 13 r²SCAN+rVV10 points, proposed the structures. From 6 unlike places it found 1 site and traced 1 path between sites. Exchange with the surface's atoms isn't covered. Every energy here is DFT's, but which sites a saddle joins, and the stability of each point in other directions, rest on that corrected potential.", "left_out": "The energies have no zero-point or thermal part, and no spin–orbit coupling. The cell is neutral, and the surface has no defects but those named."}, "known_errors": ["Against 87 measured barriers on flat faces, mostly of metals, r²SCAN+rVV10's median error is 26% (0.08 eV), more often too high than too low, which misses our mark of 20%. Between cases that share an adatom or a substrate and differ by over 0.1 eV, it has the right order in 169 of 186 pairs, with a mean error of 47% of the mean difference. The measurements have errors too, and those of different laboratories sometimes differ severalfold. Only 9 of them aren't on metals (Ge(001), Si(001), TiO2(110), graphene), and there the median error is 31% (0.09 eV), or 26% in PBEsol.", "Against 26 measured adsorption energies of metal atoms, nearly all on metals, r²SCAN+rVV10's median error is 26% (0.53 eV; always guessing the measured median gives 15%), and it binds too strongly in 21. That misses our mark of 10%.", "A harder search from other starts, begun on another potential, was made for 19 random cases of this sort (4 slower ones, on the less symmetric faces above all, had not ended, and may do worse). It changed 1 of 18 barriers by over 0.03 eV (+0.12 eV), and 3 more had a value in only one of the searches. Rearranged structures are only met by chance, and it met one over 0.1 eV below the usual search's lowest in 4 of those cases. In one its lowest site was 0.1 eV (3%) lower.", "Thicker or wider slabs of this sort weren't tried with an adatom."], "meanings": "An adsorption energy is from the clean slab and the free atom, and is negative where the atom binds. A barrier for hopping is the highest saddle on the lowest route that was found from the adatom's lowest site to a copy of it, less that site's energy. A structure counts as rearranged, and not as a site, if an atom of the slab has left its place, or if the adatom lies over 2 Å below where it would touch the slab from above (by covalent radii).", "doubts": ["Some of these results are doubtful; see the notes after them."], "energies_eV": {"barrier for hopping, in the easiest direction": {"r²SCAN+rVV10": 1.295, "rev-vdW-DF2": 1.043, "RPBE": 1.044}, "adsorption energy": {"r²SCAN+rVV10": -3.523, "rev-vdW-DF2": -3.096, "RPBE": -2.688}}, "agreement_between_methods": ["The barrier for hopping spans 0.252 eV among these 3 methods, or 22% of their mean size.", "The adsorption energy spans 0.835 eV among these 3 methods, or 27% of their mean size.", "They agree on the sign of each energy that more than one of them gives."], "rates_per_second": {"about": "At 25, 100, 250 and 400 °C, for crossing one copy of that saddle from the site that its barrier counts from, by transition-state theory with no tunnelling or recrossing. Every method takes r²SCAN+rVV10's prefactors, which treat the adatom alone, on a held slab, as a quantum harmonic oscillator. The prefactors haven't been checked against measurements, and an error of 0.1 eV in a barrier changes a rate 49-fold at 25 °C and 5.6-fold at 400 °C.", "hopping, in the easiest direction": {"prefactor": "7.7e12, 7.5e12, 7.3e12, 7.3e12 (from vibrations of 5.8, 5.8 and 9.9 THz at the site, and 6.8 and 6.9 THz across the saddle)", "r²SCAN+rVV10": "1.0e-9, 2.4e-5, 2.5e0, 1.5e3", "rev-vdW-DF2": "1.8e-5, 6.2e-2, 6.6e2, 1.1e5", "RPBE": "1.7e-5, 6.0e-2, 6.4e2, 1.1e5", "fastest_over_slowest": "1.8e4, 2.5e3, 2.7e2, 77"}}, "routes_in_r²SCAN+rVV10": {"barrier for hopping, in the easiest direction": "Routes of this height span the whole plane. On the corrected potential one of them has 1 move, of 3.2 Å, and advances by (3.2, 0.0) Å."}, "sites_and_saddles_in_r²SCAN+rVV10": {"lowest site": {"nearest_neighbours_A": "1 N at 1.96, 4 Zr at 2.97", "height_over_the_clean_slab's_outermost_atom_A": 1.81, "most_displaced_atom_of_the_slab": "N, by 0.15 Å", "adatom's_Bader_charge_e": 0.03, "adatom's_Hirshfeld_moment_muB": 0.0, "change_in_the_work_function_eV": 1.04, "atoms_around_the_adatom_A": "Al 0.00 0.00 0.00; N 0.00 0.00 -1.96; Zr 1.64 -1.64 -1.85; Zr -1.64 -1.64 -1.85; Zr 1.64 1.64 -1.85; Zr -1.64 1.64 -1.85; N 0.00 -3.27 -1.88; N 3.27 0.00 -1.88; N 0.00 3.27 -1.88; N -3.27 0.00 -1.88; Zr 0.00 0.00 -4.09"}, "saddle of the hop": {"energy_over_the_lowest_site_eV": 1.295, "nearest_neighbours_A": "2 N at 2.63, 2 Zr at 2.78", "height_over_the_clean_slab's_outermost_atom_A": 2.08, "most_displaced_atom_of_the_slab": "Zr, by 0.12 Å", "adatom's_Bader_charge_e": -0.04, "adatom's_Hirshfeld_moment_muB": 0.0, "change_in_the_work_function_eV": 0.84, "adatom's_rough_share_of_the_motion_along_the_path": 0.94, "atoms_around_the_adatom_A": "Al 0.00 0.00 0.00; N 1.62 0.00 -2.08; N -1.62 0.00 -2.08; Zr 0.00 1.73 -2.17; Zr 0.00 -1.73 -2.17; N 1.63 3.26 -2.11; N -1.63 3.26 -2.11; N 1.63 -3.26 -2.11; N -1.63 -3.26 -2.11; Zr 3.23 1.62 -2.21; Zr 3.23 -1.62 -2.21; Zr -3.24 1.62 -2.21; Zr -3.23 -1.62 -2.21"}}, "clean_surface": {"work_function_eV": {"r²SCAN+rVV10": 2.27, "rev-vdW-DF2": 2.72, "RPBE": 2.16}, "top_layer's_d_band_centre_from_the_Fermi_level_eV": {"r²SCAN+rVV10": {"Zr": 1.39}}}, "free_atom": {"moment_muB": {"r²SCAN+rVV10": 1.0, "rev-vdW-DF2": 1.0, "RPBE": 1.0}}, "notes_on_the_results": {"doubts": ["For the lowest site, saddle of the hop and clean slab, the program warned in r²SCAN+rVV10 that some electron density remains in the middle of the vacuum.", "For the lowest site, saddle of the hop and clean slab, the program warned in rev-vdW-DF2 that some electron density remains in the middle of the vacuum.", "For the lowest site, saddle of the hop and clean slab, the program warned in RPBE that some electron density remains in the middle of the vacuum."]}, "run_times": ["r²SCAN+rVV10 relaxation of a clean slab (72 atoms): 314 s on 16 vCPUs (AMD EPYC).", "search for sites and paths on the learned potential PET-MAD-S v1.6.0 (73 atoms): 42 s on 8 vCPUs (Intel Xeon).", "r²SCAN+rVV10 single points that steer the search in the DFT code, 2 runs (73 atoms): 11 to 16 s each on one H100.", "search for sites and paths on the learned potential PET-MAD-S v1.6.0, corrected to the DFT points so far, 2 runs (73 atoms): 138 to 143 s each on 8 vCPUs (Intel Xeon).", "r²SCAN+rVV10 points that settle a minimum, and its search for lower states, in the DFT code (73 atoms): 58 s on one H100.", "r²SCAN+rVV10 points that settle a saddle, and its search for lower states, in the DFT code (73 atoms): 44 s on one H100.", "r²SCAN+rVV10 single point of a clean slab, with the search for lower states, in the DFT code (72 atoms): 300 s on 16 vCPUs (AMD EPYC).", "r²SCAN+rVV10 states of a free atom in the DFT code (1 atoms): 249 s on 8 vCPUs (AMD EPYC).", "r²SCAN+rVV10 single points for the adatom's vibrations in the DFT code, 2 runs (73 atoms): 21 s each on one H100.", "rev-vdW-DF2 relaxation of a clean slab, 2 runs (72 atoms): 18 to 188 s each on 16 vCPUs (AMD EPYC).", "rev-vdW-DF2 single point of a clean slab, with the search for lower states, in the DFT code (72 atoms): 168 s on 16 vCPUs (AMD EPYC).", "rev-vdW-DF2 states of a free atom in the DFT code (1 atoms): 164 s on 8 vCPUs (AMD EPYC).", "rev-vdW-DF2 points that settle a minimum, and its search for lower states, in the DFT code (73 atoms): 42 s on one H100.", "rev-vdW-DF2 points that settle a saddle, and its search for lower states, in the DFT code (73 atoms): 36 s on one H100.", "RPBE relaxation of a clean slab, 2 runs (72 atoms): 15 to 161 s each on 16 vCPUs (AMD EPYC).", "RPBE single point of a clean slab, with the search for lower states, in the DFT code (72 atoms): 232 s on 16 vCPUs (AMD EPYC).", "RPBE states of a free atom in the DFT code (1 atoms): 42 s on 8 vCPUs (AMD EPYC).", "RPBE points that settle a minimum, and its search for lower states, in the DFT code (73 atoms): 30 s on one H100.", "RPBE points that settle a saddle, and its search for lower states, in the DFT code (73 atoms): 42 s on one H100."]}